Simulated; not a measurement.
{"formula": "NiGa2O4", "space_group": "Imma", "property": "band gap", "method": {"name": "HSE06, without phonons or spin–orbit coupling", "program": "dft", "known_error": "In our tests on 44 magnetic insulators of 3d metals, HSE06 missed the measured gap, mostly an edge of absorption, by 0.7 eV on average, and was usually too wide."}, "notes": ["Whether the gap is direct is judged in the zone of the magnetic cell, which is twice as large as the crystal's primitive cell and folds its bands.", "Excitations within a partly filled d shell can absorb light far below this gap.", "The remaining notes are on the crystal's structure and ground state.", "r²SCAN+U can choose the wrong magnetic order, or give one to a crystal that really has none.", "With a U, an order of the d orbitals can distort a crystal far more than it really does."], "caution": "The crystal's structure or ground state is in some doubt; see the notes after the results.", "structure": {"cell": {"a": 5.865, "b": 6.04, "c": 8.178}, "sites": [["Ni", "4e", 0, 0.25, 0.6334], ["Ga", "4a", 0, 0, 0], ["Ga", "4c", 0.25, 0.25, 0.25], ["O", "8h", 0, 0.0306, 0.2413], ["O", "8i", 0.2259, 0.25, 0.0069]], "relaxed_in": "r²SCAN+U (U = 2.4 eV on Ni)", "starting_structure": "a calculated one from the Materials Project"}, "values": {"band_gap_eV": 3.59, "gap_type": "indirect", "least_direct_gap_eV": 3.71, "sizes_of_the_largest_moments_within_atomic_spheres_μB": {"Ni": 1.69}}, "measured": ["Measured on NiGa2O4 (alloy, Fd-3m): band gap 3.8 eV (film, spectroscopic ellipsometry)."], "ground_state": {"method": "r²SCAN+U", "program": "dft", "energy_above_hull_meV_per_atom": 97, "band_gap_eV": 2.69, "magnetic_order": "antiferromagnetic"}, "notes_on_the_results": {"notes": ["The remaining notes are on the crystal's structure and ground state.", "The crystal's relaxation began in space group I4_1/amd with 14 atoms in the primitive cell, and didn't keep that symmetry.", "The crystal lies 97 meV per atom above another structure of this formula, one from OQMD in space group P4_122."]}, "run_times": {"this_property": ["HSE06 single point with band energies (28 atoms, 24 k-points, bands at 3 k-points, spin-polarised): 74 s on 16 vCPUs (AMD EPYC)."]}}